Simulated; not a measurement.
{"formula": "Ba2MgReO6", "space_group": "Fm-3m", "property": "surface energy and work function", "of": {"face": "(1 0 0)", "terminations": ["O, with 2 Ba at 0.09 Å beneath it as cut", "MgReO4, with O at 1.93 Å beneath it as cut"]}, "method": {"name": "r²SCAN on a slab", "program": "dft", "known_error": "In our r²SCAN tests on four faces of Fe and Ni, work functions were 0.25 to 1.0 eV too low, and Fe's mean surface energy matched measurement; other magnets' are untested."}, "notes": ["The slab was started in the crystal's magnetic order, and no other was tried at the face.", "The surface stress is rough: in our test on one face of a metal, it went from 0.8 to 1.9 N/m with the mesh and the thickness.", "The moments are sizes, for each element's outermost atoms, however deep those lie. Each is within a sphere whose radius is about 0.4 of its atom's shortest bond, so a change in that bond at the face changes the value by that alone.", "The cut breaks 24.5 Ba–O (2.86 Å), 3.1 Mg–O (2.12 Å) and 3.1 Re–O (1.93 Å) bonds per nm², for the two new faces together.", "The slab's two sides differ, so its energy and stress are their means, and any pair of numbers is in the order of the terminations.", "The slab is bare and stoichiometric. A learned potential (PET-OMat) chose its cut and starting positions, from which r²SCAN relaxed it, with its middle held. A reconstruction may have been missed, and no other thickness was tried.", "The values leave out spin–orbit coupling.", "The remaining notes are on the crystal's structure and ground state.", "Without a U, r²SCAN can turn an insulating oxide or halide with moments into a metal.", "The magnetic orders were compared without spin–orbit coupling, which is strong on Re, and can change which is lowest.", "r²SCAN can give a metal moments that are too large, or that the real one lacks, and can choose the wrong order."], "caution": "The crystal's structure or ground state is in some doubt; see the notes after the results.", "structure": {"cell": {"a": 8.084}, "sites": [["Ba", "8c", 0.25, 0.25, 0.25], ["Mg", "4a", 0, 0, 0], ["Re", "4b", 0.5, 0.5, 0.5], ["O", "24e", 0.2616, 0, 0]], "relaxed_in": "r²SCAN", "starting_structure": "a measured one from the Crystallography Open Database", "slab": {"atoms": 30, "thickness_A": 12.1, "surface_cell": {"a": 5.72, "b": 5.72, "gamma": 90.0}}}, "values": {"mean_surface_energy_J_per_m2": 1.23, "work_function_eV": [1.81, 3.75], "mean_tensile_surface_stress_averaged_over_directions_N_per_m": 1.7, "outer_atoms_move_out_from_slab_middle_A": [{"O": 0.01}, {"Mg": -0.04, "Re": -0.14, "O": 0.01}], "moment_within_spheres_of_topmost_atoms_μB": [{"Re": 0.44}, {"Re": 0.34}], "their_moment_within_spheres_in_the_crystal_μB": [{"Re": 0.47}, {"Re": 0.47}]}, "ground_state": {"method": "r²SCAN", "program": "dft", "energy_above_hull_meV_per_atom": 0, "magnetic_order": "ferromagnetic"}, "notes_on_the_results": {"notes": ["Another cut of this face gives 1.24 J/m².", "The remaining notes are on the crystal's structure and ground state.", "The Re ions lie on a symmetry axis and, by a rough count from the net moment, may have their d level partly filled. Uniform strains that split it led to no clearly lower state, but no run started from a Jahn–Teller distortion that alternates from ion to ion. So r²SCAN could have missed a gap that needs such a distortion, or an order of the orbitals or charges."]}, "run_times": {"this_property": ["The learned potential PET-OMat, first guess at the structure, which DFT may not use (10 atoms): 10 s on 4 vCPUs (AMD EPYC).", "The learned potential PET-OMat, screening and relaxations of candidate slabs, 3 runs (at most 96 atoms): from 63 s (1 face) to 3.5 min (7 faces) on 16 vCPUs, summing to 7.2 min.", "r²SCAN relaxation in a fixed cell, 5 runs (spin-polarised, cell with vacuum): from 44 s (30 atoms, 49 k-points, 7 steps) to 2.8 min (60 atoms, 28 k-points, 9 steps) on 16 vCPUs (AMD EPYC), summing to 7.3 min.", "r²SCAN single point, 8 runs (spin-polarised): from 37 s (10 atoms, 1,700 k-points) to 2.3 min (20 atoms, 840 k-points) on 16 vCPUs (AMD EPYC), summing to 10 min.", "r²SCAN single point (10 atoms, 1,400 k-points, spin-polarised): 2.1 min on 4 vCPUs (AMD EPYC).", "Together these used 6.8 vCPU-hours.", "These runs were for 5 cuts of its faces together."]}}